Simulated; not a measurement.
{"molecule": "Y(OEt)3", "what": "How triethoxoyttrium ionises, takes up an electron and breaks into ions, in the gas", "formula": "C6H15O3Y", "ligands": {"OEt": "ethoxo"}, "about": "Each species is calculated as one molecule in vacuum, in its lowest form found. Molecules are chosen to fill series, and some have never been made.", "series": ["The ions of M(OEt)3, in the gas", "The ions of Y(OEt)2X, in the gas", "The ions of YX3, in the gas", "The ions of YH₃₋ₙ(OEt)ₙ, in the gas", "The ions of YCl₃₋ₙ(OEt)ₙ, in the gas", "The ions of Y(NH2)₃₋ₙ(OEt)ₙ, in the gas", "The ions of Y(OH)₃₋ₙ(OEt)ₙ, in the gas", "Ions by the loss of OEt from M(OEt)3, in the gas", "Ions by the loss of OEt from Y(OEt)2X, in the gas", "Ions by the loss of X from Y(OEt)2X, in the gas", "Ions by the loss of X from YX3, in the gas"], "method": {"program": "PySCF 2.15.1, with density fitting. Our own code converges most of its orbitals, by direct minimisation, moves the atoms, and does some of its sums in a faster order.", "structures": "Relaxed in ωB97X-D3(BJ) and def2-TZVP (def2-SVP on C and H past 12 atoms), with core potentials beyond Kr, and with diffuse s and p functions for an anion. Differences of its forces gave the harmonic vibrations. Hirshfeld's charges and spins rest on spherical, spin-restricted Hartree–Fock atoms in their ground configurations, with fractional fillings.", "search": "A neutral's shapes, conformers and spins were searched with the learned potential OrbMol-v2, and then with DFT. Each ion was relaxed in its likely spins, first in def2-SVP, from the neutral's structure, from forms that the potential proposed and, with up to 8 atoms, from stretched and bent ones. It's the lowest form that any start reached, even if its bonds changed. Other isomers weren't searched for, and may lie lower.", "energies": "Differences of single points on those structures, with all electrons and scalar relativity (X2C), in x2c-TZVPPall with diffuse s, p and d functions (on H, x2c-TZVPall with a diffuse s). Each electronic state is the lowest found in ωB97X-D3(BJ), and the other methods start from it. Open shells are unrestricted, and so is a singlet where that was found to lower it. The main method is ωB97M-V, whose VV10 term is added after convergence, and B2GP-PLYP is a double hybrid. Each species has the spin that is lowest in ωB97M-V, unless all three other functionals put another lower. PBE0, and r²SCAN more so, tend to spread a hole or an extra electron too widely, which makes such ions too stable. An anion counts only if it holds its electron, in ωB97M-V and at its own structure, since the energy of one that doesn't depends on the basis.", "shared_terms": "Every method's value includes the same spin–orbit shift, from two-component X2C with Boettger's screening, in a split-valence basis, with 30% exact and 70% non-collinear Slater exchange, whose spin part is scaled where a transition metal's spin would otherwise change. In tests that scaling itself lowered a state by up to 0.14 eV (2% of an ionisation energy), and which states had it isn't recorded. The shift can also miss much of a degenerate level's lowering, which matters most in small radicals of heavy metals. Adiabatic values and thresholds are for 0 K, with the same unscaled zero-point energies. Vertical ones have none. An affinity is positive where the anion lies below the neutral.", "neutrals_whose_search_was_refined_in_PBE0-D3(BJ)_in_dft": ["Y(OEt)3", "Y(OEt)2", "OEt"]}, "checks_against_measurements": ["On 24 measured vertical ionisation energies of transition metals' compounds (d⁰ and d¹⁰ halides and oxides, metallocenes and two carbonyls), ωB97M-V is off by a mean of 0.22 eV (2.3%), which passes the limit of 5% that was set beforehand, as do its trends. It had no case like this one, so this counts as unchecked.", "On 23 measured adiabatic ionisation energies of transition metals' compounds (small oxides, carbonyls, Cp compounds and three monofluorides), ωB97M-V is off by a mean of 0.22 eV (2.9%), which passes the limit of 5% that was set beforehand, as do its trends. It had no case like this one, so this counts as unchecked.", "On 36 measured adiabatic electron affinities of transition metals' compounds (mostly oxides and carbonyls, with only two halides), ωB97M-V is off by a mean of 0.20 eV (9.8%), which passes the limit of 12% that was set beforehand, as do its trends. It had no case like this one, so this counts as unchecked.", "On 14 measured vertical detachment energies (two thirds of them of metal halides' closed-shell anions), ωB97M-V is off by a mean of 0.13 eV (2.7%), but that is too few to judge. It gave no value for 1 more. Its mean signed error is -2.0%, and its largest is 0.22 eV. Its differences between related molecules are 17% off, and 5 of the 5 that are clearly not zero have the right sign. The other methods' mean errors are PBE0-D3(BJ) 11.1% on 14, r²SCAN-D4 15.0% on 14, B2GP-PLYP-D3(BJ) 5.4% on 14, CCSD(T) 1.2% on 14.", "On 16 measured thresholds of dissociative ionisation (of halomethanes, three hydrides and three carbonyls), ωB97M-V is off by a mean of 0.25 eV (2.1%), which passes the limit of 3% that was set beforehand, as do its trends. It had no case like this one, so this counts as unchecked.", "Vertical affinities and the other thresholds have no check of their own."], "check_of_the_search": "120 of these molecules, of up to 25 atoms, were drawn at random and calculated again from other starts, with twice the search. Of 63 main-group ones, 59 kept their ionisation energies and adiabatic affinity within 0.05 eV (about 0.5% of an ionisation energy), and in 1 a value changed by over 0.2 eV or only one search found the ion. Of 57 with a transition metal, 54 kept their ionisation energies and adiabatic affinity within 0.05 eV (about 0.5% of an ionisation energy), and in none a value changed by over 0.2 eV or only one search found the ion.", "check_in_a_second_code": "Psi4 1.11 repeated ωB97M-V's single points for 56 small molecules drawn at random, from its own first guess and with no search for the electronic state. Of 99 adiabatic ionisation energies and affinities, 88 agree within 0.02 eV (about 0.2% of an ionisation energy, or 1% of an affinity), and 9 differ by over 0.1 eV. In 8 of those Psi4's total energies are the higher, as they would be if it stopped in a higher state. The median difference is 0.3 meV. ", "doubts": ["Some of these results are doubtful; see the notes after them."], "ionisation": {"vertical_ionisation_energy": {"eV": {"ωB97M-V": 9.27, "PBE0-D3(BJ)": 8.57, "r²SCAN-D4": 8.1, "B2GP-PLYP-D3(BJ)": 9.39}, "agreement": "They agree on its sign, and span 1.29 eV (14% of ωB97M-V's).", "of_which_eV": {"spin–orbit": 0.0}}, "adiabatic_ionisation_energy": {"eV": {"ωB97M-V": 8.5, "PBE0-D3(BJ)": 8.29, "r²SCAN-D4": 8.1, "B2GP-PLYP-D3(BJ)": 8.59}, "agreement": "They agree on its sign, and span 0.49 eV (6% of ωB97M-V's).", "of_which_eV": {"zero-point": -0.05, "spin–orbit": 0.0}}, "the_ion's_relaxation_from_the_neutral's_structure_in_ωB97M-V_eV": -0.72, "the_orbital_that_is_emptied_in_ωB97M-V": {"percent_on": {"O 2p": 75, "H 1s": 15, "C 2p": 8}, "rms_radius_Å": 2.3, "without_that_electron_it_is_a": "doublet"}}, "attachment": {"vertical_electron_affinity": {"eV": {"ωB97M-V": 0.12, "PBE0-D3(BJ)": 0.34, "r²SCAN-D4": 0.39, "B2GP-PLYP-D3(BJ)": 0.23}, "agreement": "They agree on its sign, and span 0.27 eV (225% of ωB97M-V's).", "of_which_eV": {"spin–orbit": 0.0}}, "adiabatic_electron_affinity": {"eV": {"ωB97M-V": 0.36, "PBE0-D3(BJ)": 0.55, "r²SCAN-D4": 0.59, "B2GP-PLYP-D3(BJ)": 0.46}, "agreement": "They agree on its sign, and span 0.23 eV (64% of ωB97M-V's).", "of_which_eV": {"zero-point": 0.06, "spin–orbit": 0.0}}, "anion's_vertical_detachment_energy": {"eV": {"ωB97M-V": 0.57, "PBE0-D3(BJ)": 0.73, "r²SCAN-D4": 0.73, "B2GP-PLYP-D3(BJ)": 0.67}, "agreement": "They agree on its sign, and span 0.16 eV (28% of ωB97M-V's).", "of_which_eV": {"spin–orbit": 0.0}}, "the_ion's_relaxation_from_the_neutral's_structure_in_ωB97M-V_eV": -0.19, "the_extra_electron's_orbital_in_the_relaxed_anion_in_ωB97M-V": {"percent_on": {"Y 5s": 45, "Y 4d": 18, "beyond the free atoms' filled and partly filled shells": 34}, "rms_radius_Å": 2.8, "without_that_electron_it_is_a": "singlet"}}, "breaking": {"a_threshold_is": "The least energy that an electron has to bring, for two parts at rest in their lowest forms. An ion can appear later than that, since no barrier or rate of breaking is calculated, and attachment happens only at the molecule's resonances, which aren't calculated either. A negative threshold means that the step gives out energy. To break a bond into neutrals or an ion pair, an electron usually has to excite the molecule first, which can take several eV more than the energy given. Only the breaks that are listed were calculated, and another, such as one within a ligand or the loss of H2 or HX, may need less.", "breaks": [{"parts": [{"species": "Y(OEt)2", "name": "diethoxoyttrium", "spins": {"Y(OEt)2": "doublet", "Y(OEt)2⁺": "singlet", "Y(OEt)2⁻": "singlet"}, "in_ωB97M-V_eV": {"adiabatic ionisation energy": 5.34, "adiabatic electron affinity": 0.8}}, {"species": "OEt", "name": "ethoxyl radical", "spins": {"OEt": "doublet", "OEt⁺": "singlet", "OEt⁻": "singlet"}, "in_ωB97M-V_eV": {"adiabatic ionisation energy, to OEt⁺ (rearranged)": 6.28, "adiabatic electron affinity": 1.55}, "notes": ["OEt⁺ has 1 stretched or broken C–H bond (1.89 Å) and 1 new O–H contact at a bonding distance (0.98 Å).", "In the search's def2-SVP, the lowest form with the neutral's bonds is a triplet 3.9 eV higher, which may not be a minimum."]}], "thresholds": [{"bond dissociation energy at 0 K": "Y(OEt)3 → Y(OEt)2 + OEt", "eV": {"ωB97M-V": 4.72, "PBE0-D3(BJ)": 4.44, "r²SCAN-D4": 4.45, "B2GP-PLYP-D3(BJ)": 4.71}, "agreement": "They agree on its sign, and span 0.28 eV (6% of ωB97M-V's).", "of_which_eV": {"zero-point": -0.14, "spin–orbit": 0.0}}, {"dissociative ionisation": "e⁻ + Y(OEt)3 → Y(OEt)2⁺ + OEt + 2 e⁻", "eV": {"ωB97M-V": 10.06, "PBE0-D3(BJ)": 9.84, "r²SCAN-D4": 9.8, "B2GP-PLYP-D3(BJ)": 10.11}, "agreement": "They agree on its sign, and span 0.31 eV (3% of ωB97M-V's).", "of_which_eV": {"zero-point": -0.1, "spin–orbit": 0.0}, "dissociation_energy_of_Y(OEt)3⁺_into_these_in_ωB97M-V_eV": 1.56}, {"dissociative ionisation": "e⁻ + Y(OEt)3 → Y(OEt)2 + OEt⁺ (rearranged) + 2 e⁻", "eV": {"ωB97M-V": 11.0, "PBE0-D3(BJ)": 10.85, "r²SCAN-D4": 10.89, "B2GP-PLYP-D3(BJ)": 11.0}, "agreement": "They agree on its sign, and span 0.15 eV (1% of ωB97M-V's).", "of_which_eV": {"zero-point": -0.02, "spin–orbit": 0.0}, "dissociation_energy_of_Y(OEt)3⁺_into_these_in_ωB97M-V_eV": 2.5}, {"dissociative attachment": "e⁻ + Y(OEt)3 → Y(OEt)2⁻ + OEt", "eV": {"ωB97M-V": 3.92, "PBE0-D3(BJ)": 3.75, "r²SCAN-D4": 3.82, "B2GP-PLYP-D3(BJ)": 3.96}, "agreement": "They agree on its sign, and span 0.21 eV (5% of ωB97M-V's).", "of_which_eV": {"zero-point": -0.17, "spin–orbit": 0.0}, "dissociation_energy_of_Y(OEt)3⁻_into_these_in_ωB97M-V_eV": 4.29}, {"dissociative attachment": "e⁻ + Y(OEt)3 → Y(OEt)2 + OEt⁻", "eV": {"ωB97M-V": 3.18, "PBE0-D3(BJ)": 2.98, "r²SCAN-D4": 2.95, "B2GP-PLYP-D3(BJ)": 3.11}, "agreement": "They agree on its sign, and span 0.23 eV (7% of ωB97M-V's).", "of_which_eV": {"zero-point": -0.13, "spin–orbit": 0.0}, "dissociation_energy_of_Y(OEt)3⁻_into_these_in_ωB97M-V_eV": 3.54}, {"ion pair": "e⁻ + Y(OEt)3 → Y(OEt)2⁺ + OEt⁻ + e⁻", "eV": {"ωB97M-V": 8.51, "PBE0-D3(BJ)": 8.38, "r²SCAN-D4": 8.3, "B2GP-PLYP-D3(BJ)": 8.5}, "agreement": "They agree on its sign, and span 0.21 eV (2% of ωB97M-V's).", "of_which_eV": {"zero-point": -0.1, "spin–orbit": 0.0}}]}], "notes": ["In ωB97M-V the lowest dissociative ionisation here is e⁻ + Y(OEt)3 → Y(OEt)2⁺ + OEt + 2 e⁻, at 10.06 eV. It's the lowest in the other methods too.", "In ωB97M-V the lowest dissociative attachment here is e⁻ + Y(OEt)3 → Y(OEt)2 + OEt⁻, at 3.18 eV. It's the lowest in the other methods too."]}, "structures": [{"species": "Y(OEt)3", "spin": "singlet", "in_ωB97X-D3(BJ)": {"parts": [{"part": "Y", "count": 1, "Hirshfeld_charge_e": 0.97}, {"part": "OEt", "count": 3, "distances_Å": {"Y–O": 2.038}, "Hirshfeld_charge_e": -0.33}], "angles_degrees": {"O–Y–O": [119, 120]}, "zero_point_energy_eV": 5.707, "atoms_Å": "Y 0.000 0.000 0.000; C 3.583 0.683 -2.107; C 2.142 1.004 -2.488; O 1.246 0.605 -1.495; H 3.858 1.196 -1.171; H 4.284 1.003 -2.896; H 3.709 -0.402 -1.956; H 1.895 0.504 -3.445; H 2.046 2.093 -2.667; C -1.583 1.449 3.588; C -0.190 1.648 3.001; O -0.050 1.006 1.769; H -2.350 1.857 2.909; H -1.791 0.376 3.732; H -1.681 1.955 4.562; H 0.012 2.732 2.887; H 0.567 1.263 3.713; C -2.826 -2.926 0.975; C -2.088 -2.699 -0.340; O -1.215 -1.612 -0.265; H -2.111 -3.123 1.790; H -3.513 -3.786 0.903; H -3.415 -2.035 1.246; H -2.823 -2.535 -1.152; H -1.525 -3.615 -0.610"}}, {"species": "Y(OEt)3⁺", "spin": "doublet", "⟨S²⟩_in_ωB97M-V": 0.75, "starts_relaxed": {"by the learned potential": 36, "by DFT": 3}, "in_ωB97X-D3(BJ)": {"parts": [{"part": "Y", "count": 1, "Hirshfeld_charge_e": 1.07, "Hirshfeld_spin": 0.01}, {"part": "OEt", "count": 2, "distances_Å": {"Y–O": 1.965}, "Hirshfeld_charge_e": -0.2, "Hirshfeld_spin": 0.01}, {"part": "OEt", "count": 1, "distances_Å": {"Y–O": 2.332}, "Hirshfeld_charge_e": 0.34, "Hirshfeld_spin": 0.96}], "angles_degrees": {"O–Y–O": [103, 104, 116]}, "zero_point_energy_eV": 5.659, "atoms_Å": "Y 0.000 0.000 0.000; C 1.628 2.637 -2.390; C 1.290 1.222 -2.828; O 0.691 0.487 -1.774; H 0.721 3.182 -2.083; H 2.099 3.196 -3.213; H 2.331 2.626 -1.540; H 2.198 0.689 -3.157; H 0.594 1.235 -3.685; C -0.045 3.730 1.639; C 0.590 2.469 2.200; O 0.261 1.334 1.416; H 0.289 3.908 0.604; H -1.145 3.655 1.651; H 0.238 4.606 2.243; H 1.688 2.573 2.228; H 0.250 2.291 3.234; C -2.472 2.189 -1.309; C -3.138 0.923 -0.820; O -2.309 -0.040 -0.321; H -1.893 2.664 -0.501; H -3.229 2.910 -1.653; H -1.798 1.970 -2.152; H -3.791 0.416 -1.574; H -3.895 1.091 -0.007"}}, {"species": "Y(OEt)3⁻", "spin": "doublet", "⟨S²⟩_in_ωB97M-V": 0.75, "starts_relaxed": {"by the learned potential": 36, "by DFT": 3}, "in_ωB97X-D3(BJ)": {"parts": [{"part": "Y", "count": 1, "Hirshfeld_charge_e": 0.27, "Hirshfeld_spin": 0.92}, {"part": "OEt", "count": 3, "distances_Å": {"Y–O": 2.071}, "Hirshfeld_charge_e": -0.43, "Hirshfeld_spin": 0.03}], "angles_degrees": {"O–Y–O": [109, 110, 111]}, "zero_point_energy_eV": 5.651, "atoms_Å": "Y 0.000 0.000 0.000; C 2.415 2.198 -2.825; C 0.934 1.816 -2.776; O 0.629 1.054 -1.668; H 2.688 2.777 -1.927; H 2.645 2.804 -3.719; H 3.040 1.291 -2.842; H 0.678 1.272 -3.713; H 0.328 2.750 -2.794; C -2.524 2.088 2.526; C -0.998 2.178 2.461; O -0.463 1.302 1.538; H -2.962 2.323 1.541; H -2.834 1.065 2.794; H -2.939 2.790 3.271; H -0.714 3.228 2.221; H -0.587 1.977 3.475; C -3.906 -1.244 0.448; C -2.906 -1.724 -0.605; O -1.663 -1.148 -0.445; H -3.540 -1.487 1.459; H -4.897 -1.714 0.310; H -4.025 -0.149 0.391; H -3.319 -1.500 -1.615; H -2.834 -2.833 -0.547"}}], "notes_on_the_results": {"doubts": ["OEt keeps 1 imaginary mode, of up to 64i cm⁻¹, which pushing the atoms that way didn't remove."]}, "run_times": ["ωB97X-D3(BJ) relaxations of a neutral species, with its vibrations, and its single points in four functionals and with spin–orbit coupling, and its ions at that structure, its Hartree–Fock orbitals and its dipole in small fields, in PySCF (25 atoms): 1,260 s on 16 vCPUs (AMD EPYC).", "search over the ions' shapes, conformers and spins, with the learned potential OrbMol-v2, 3 runs (8 to 25 atoms): 68 to 145 s each on 4 vCPUs (AMD EPYC, Intel Xeon).", "ωB97X-D3(BJ) relaxations of a cation, with its vibrations, and its single points in four functionals and with spin–orbit coupling, in PySCF (25 atoms): 1,654 s on 16 vCPUs (Intel Xeon).", "ωB97X-D3(BJ) relaxations of an anion, with its vibrations, and its single points in four functionals and with spin–orbit coupling, in PySCF (25 atoms): 1,349 s on 16 vCPUs (AMD EPYC).", "ωB97X-D3(BJ) relaxations of a neutral species, with its vibrations, and its single points in four functionals and with spin–orbit coupling, and its ions at that structure, its Hartree–Fock orbitals and its dipole in small fields, in PySCF (17 atoms): 1,069 s on 8 vCPUs (AMD EPYC).", "ωB97X-D3(BJ) relaxations of a cation, with its vibrations, and its single points in four functionals and with spin–orbit coupling, in PySCF (17 atoms): 495 s on 8 vCPUs (AMD EPYC).", "ωB97X-D3(BJ) relaxations of an anion, with its vibrations, and its single points in four functionals and with spin–orbit coupling, in PySCF (17 atoms): 1,384 s on 8 vCPUs (AMD EPYC).", "ωB97X-D3(BJ) relaxations of a neutral species, with its vibrations, and its single points in four functionals and with spin–orbit coupling, and its ions at that structure, its Hartree–Fock orbitals and its dipole in small fields, in PySCF (8 atoms): 363 s on 4 vCPUs (AMD EPYC).", "ωB97X-D3(BJ) relaxations of a cation, with its vibrations, and its single points in four functionals and with spin–orbit coupling, in PySCF (8 atoms): 271 s on 4 vCPUs (AMD EPYC).", "ωB97X-D3(BJ) relaxations of an anion, with its vibrations, and its single points in four functionals and with spin–orbit coupling, in PySCF (8 atoms): 289 s on 4 vCPUs (AMD EPYC)."]}